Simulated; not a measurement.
{"fragment": "NiCp", "formula": "NiC5H5", "abbreviations": {"Cp": "cyclopentadienyl, C5H5"}, "face": "δ-Ni₂Si(100)", "about": "Part of a network of reactions for the thermal atomic layer deposition of Ni2Si on itself. The slab was cut from the crystal at rev-vdW-DF2's lattice (a = 5.016, b = 3.715, c = 7.040 Å), and is 6.9 Å thick, with its lowest 44% of atoms held and Ni outermost. In rev-vdW-DF2 it had the lowest surface energy, by only 1 to 3%, of 57 endings of 9 low-index faces that aren't polar, each in its smallest cell, at chemical potentials midway between those of the film's equilibria with its two neighbouring solids. In rev-vdW-DF2's tests of this slab with Cl, CO and an adatom, a finer k-mesh than the energies' moved an energy of adsorption by up to 0.007 eV (0.5%), a wider cell (where the site was the same) by 0.009 eV (0.7%), and more held layers by 0.07 eV (5.0%), where the percentages are of those energies' mean size. The film is taken to be this form of the crystal, though it may grow in another, or be amorphous.", "method": "Plane-wave PAW DFT. rev-vdW-DF2 made the structures and vibrations, from starts that learned potentials proposed, and r²SCAN+rVV10, optB88-vdW and RPBE are single points on those structures. optB88-vdW is close kin to rev-vdW-DF2, so their agreement shows little, and RPBE has no dispersion, so it binds large fragments too weakly. A star marks what is adsorbed. Each fragment is alone in its cell on a clean face, where a film that grows is crowded and rough. Energies are electronic, with no zero-point energy unless they say so. The slab is Ni48Si24, with its lowest 32 atoms held, in a cell of 1.05 nm² by 22.5 Å, with a dipole correction. Its k-mesh is 2×2 shifted for structures and 3×3 for energies, which are extrapolated from a Gaussian smearing of 0.2 eV. Each energy had a search for lower electronic states. rev-vdW-DF2's also tested for a magnet, and the other methods have spin only where it found one. Free molecules and solids were relaxed in rev-vdW-DF2 too, in cells and meshes of their own, and each method has one cutoff for them and the slab. Atoms count as bonded within 1.22 times the sum of their covalent radii plus 0.1 Å, and hollows of different stacking aren't told apart. Wavenumbers are with the slab held still, so by the reduced mass the stretch of a bond to one of its atoms is too low, by up to about half where that atom is much the lighter.", "search": "The learned potential PET-MAD relaxed 112 starts, which were made by docking it at random sites. It then tried 96 changes to the lowest. Another learned potential relaxed 144 more starts. DFT relaxed 4 of the proposed structures.", "known_errors": ["Against 9 binding energies of H, O and small molecules on Ru, Rh and Ir, derived from measurements, the mean absolute error was 0.33 eV (29% of the mean size) in rev-vdW-DF2, 0.49 (43%) in r²SCAN+rVV10, 0.33 (29%) in optB88-vdW and 0.29 (25%) in RPBE. In rev-vdW-DF2, all of them were too strong. RPBE's error is mostly that of NH₃ and two alkanes, which it binds too weakly or not at all. In rev-vdW-DF2, 7 differences between them of over 0.2 eV (0.61 on average) were 25% off, and 100% had the right sign. So rev-vdW-DF2 missed our pass mark (0.2 eV and 25%, with differences under 50% off and 85% right in sign). Trends between faces are barely tested. No measured case had a halogen, a precursor or a large ligand, or was on Mo or a compound.", "In all 26 whole reactions that were checked against tabulated enthalpies (of metal halides, carbonyls and RuO₄), all four methods put the way from the gaseous precursor to the film too far uphill, by a mean 1.6 to 1.9 eV a molecule (47% to 57% of the mean size). Their spread doesn't show this error, and how it's shared among the steps is unknown.", "A random 75 early fragments were searched again, about three times as hard and from another seed. In rev-vdW-DF2 that found a state over 0.1 eV lower (3% of a mean formation energy) in 6 of them, by at most 0.8 eV. The larger ones among them had had about 50 to 65 starts on PET-MAD, where later ones have 112."], "formation_energy_eV": {"reaction": "Ni(solid) + 5 CH4(g) → Ni(Cp)* + 7.5 H2(g)", "rev-vdW-DF2": 4.21, "r²SCAN+rVV10": 4.84, "optB88-vdW": 4.26, "RPBE": 5.76, "range": "1.55 eV, 33% of their mean size (0.63 eV without RPBE)", "signs": "agree"}, "in_rev-vdW-DF2": {"bonded": "Ni to 4 Ni and 2 Si; C to 1 Ni (×3)", "bonds_to_the_slab_Å": {"Ni1–Si(s)": [2.28, 2.29], "Ni1–Ni(s)": [2.43, 2.68, 2.69, 2.71], "C2–Ni(s)": [2.19], "C4–Ni(s)": [2.14], "C10–Ni(s)": [2.06]}, "own_bonds_Å": {"C2–C4": 1.41, "Ni1–C6": 2.11, "C4–C6": 1.48, "Ni1–C8": 2.15, "C6–C8": 1.42, "C2–C10": 1.47, "C8–C10": 1.47}, "bader_charge_e": -0.31, "bader_charges_e": {"Ni1": 0.02, "C2": -0.11, "C4": -0.12, "C6": -0.13, "C8": -0.12, "C10": -0.14}, "work_function_eV": {"clean": 4.95, "with_it": 4.42}, "d_band_centre_of_the_bonded_atoms_when_clean_eV": -1.58, "largest_move_of_a_slab_atom_Å": 0.26, "wavenumbers_cm-1": "77 114 126 162 185 190 259 291 331 561 573 668 699 713 770 774 836 847 925 955 979 1030 1049 1216 1251 1308 1347 1390 2999 3079 3090 3096 3106", "poses_and_their_eV_above_it_on_the_structures_mesh": [["Ni to 4 Ni and 2 Si; C to 1 Ni (×3)", 0.0], ["Ni to 4 Ni and 2 Si; C to 1 Ni (×4)", 0.09], ["Ni to 4 Ni and 2 Si; C to 1 Ni (×2); C to 2 Ni (×2)", 0.11], ["Ni to 3 Ni and 3 Si; C to 1 Ni (×3)", 0.26]], "structure_Å": "Ni1 0.00 0.00 0.43; C2 2.57 1.92 1.93; H3 3.43 2.56 2.12; C4 2.54 0.52 2.08; H5 3.38 -0.10 2.42; C6 1.13 0.10 2.21; H7 0.83 -0.85 2.65; C8 0.33 1.26 2.13; H9 -0.70 1.35 2.49; C10 1.19 2.44 1.89; H11 0.97 3.37 2.43; Ni(s) -0.39 -0.40 -1.93; Ni(s) 1.30 1.39 -1.45; Si(s) -0.90 1.79 -0.68; Si(s) 1.83 -0.77 -0.68; Ni(s) -2.48 0.11 -0.65; Ni(s) 0.24 -2.45 -0.65; Ni(s) 3.26 0.93 0.10; Ni(s) 0.74 3.28 0.07"}, "run_times": ["a search for a fragment's poses with the learned potential PET-MAD (83 atoms): 595 s on 16 vCPUs (AMD EPYC).", "relaxations with a learned potential, and not DFT (83 atoms): 23 s on one shared H100.", "rev-vdW-DF2 relaxation of a slab, 5 runs (72 to 83 atoms): 23 to 157 s each on 16 vCPUs (AMD EPYC, Intel Xeon).", "rev-vdW-DF2 single point on a slab, with a search for lower electronic states, 4 runs (72 to 83 atoms): 21 to 341 s each on 16 vCPUs (AMD EPYC).", "r²SCAN+rVV10 single point on a slab, with a search for lower electronic states, 2 runs (72 to 83 atoms): 89 to 124 s each on 16 vCPUs (AMD EPYC).", "optB88-vdW single point on a slab, with a search for lower electronic states, 2 runs (72 to 83 atoms): 32 to 47 s each on 16 vCPUs (AMD EPYC).", "RPBE single point on a slab, with a search for lower electronic states, 2 runs (72 to 83 atoms): 26 to 38 s each on 16 vCPUs (AMD EPYC).", "rev-vdW-DF2 force constants of an adsorbate by finite differences in the DFT code, 2 runs (83 atoms): 358 to 645 s each on 16 vCPUs (AMD EPYC, Intel Xeon)."]}